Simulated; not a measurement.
{"property": "formation energy and charge levels of a defect in a 2D semiconductor or insulator", "host": "monolayer GaSe (GaSe type)", "formula": "GaSe", "defect": "Pt on a site of Se", "symbol": "Pt_Se", "series": ["Atoms on a site of Se, in monolayer GaSe, with what is put in changing", "Monolayers with Pt on the site of an anion, with the host changing"], "method": "Plane-wave PAW DFT in our DFT code, on a free-standing monolayer that repeats only in its plane, with no symmetry and no vibrations. r²SCAN+rVV10 made 60 rough relaxations in a cell of 48 sites at one k-point, from different sites, remade bonds, random moves and net spins, and from the lowest neutral shapes among 120 relaxations in a learned potential. The search had no starts from the learned potential PET-MAD. In 3,051 other cases its starts gave a neutral form over 0.1 eV (4% of a typical gap) below the other first starts' in 1.0%, and such a form of another defect in 2.4%. That test covered only neutral states. r²SCAN+rVV10 relaxed the lowest few at each charge in the main cell of 144 sites at Γ, and HSE06, which has no dispersion here, relaxed the lowest few of those, and each charge's shape at the next. r²SCAN+rVV10 also tried HSE06's lowest. rev-vdW-DF2 relaxed only r²SCAN+rVV10's lowest, or failing that HSE06's. Each of these three functionals has its own lattice, which is held. Forces were brought under 0.025 eV/Å. The charges from −2 to +2 were tried. The screened hybrid is a single point on HSE06's structure. It is r²SCAN with a share of exact exchange that follows the sheet's calculated screening, from 13% at short range to 100% at long range. Spin–orbit coupling is only in the values that name it, which are single points with any moment along the normal. Each listed charge's lowest state in the main cell was tested by our DFT code's search for lower electronic states. A charged cell is corrected to a lone defect by our own form of the dielectric-slab correction (after Komsa and others, Phys. Rev. X 4, 031044), with r²SCAN+rVV10's static polarisabilities and the far atoms' potentials.", "lab_check_and_known_error": "This kind missed its lab check for levels, sites and ionisation energies, and passed it for the type of doping. The levels were measured by tunnelling in Mo and W dichalcogenides on substrates, while these sheets are free, and are themselves uncertain by 0.1 to 0.35 eV. With spin–orbit shifts added, HSE06's one-electron levels missed 21 measured depths by 0.30 eV on average (14% of the gap, against a mark of 10%), mostly by being shallower, and ordered 87% of clearly different pairs rightly. Its charge transition levels missed 12 by 0.29 eV (15%), the screened hybrid's by 0.27 (14%), and both ordered only 55% rightly. HSE06 had the measured type of doping in 24 of 26 cases, and the site, shape or spin in 10 of 14, some of them measured on thicker crystals, and two hosts' ionisation energies missed by 3% on average. Before doubtful measurements were set aside those were 25 of 29, 10 of 15 and, for three hosts, 6%. No formation energy was checked against a measurement. In r²SCAN+rVV10, and mostly in Mo and W dichalcogenides, a cell about twice as large moved formation energies and levels by 0.02 eV on average (under 1% of the mean energy or gap), though a shallow carrier's can move by 0.2. In that functional VASP repeated 49 formation energies to 0.02 eV on average (0.7% of their mean size), and 99 levels to under 0.01 eV (0.3% of the gap). In 59 cases from across this kind, a search with three times the starts found an HSE06 state that was over 0.1 eV lower (4% of a typical gap) at 10 of 195 charges, by up to 0.85 eV, though at none in a Mo or W dichalcogenide.", "definitions": "A defect counts as named while its guests stay near their sites and no other atom leaves its own by most of a bond. Other defects of the same atoms, such as swaps, weren't searched in full. Charge transition levels are thermodynamic, between the lowest shapes and spins found at each charge, and include the weakly screened energy of charging a sheet in vacuum. Of the band gaps, only the screened hybrid's and G₀W₀'s have that energy too, so a level just beyond another method's edge (a negative depth) can be inside a free sheet's gap. The screened hybrid's depths can be a few tenths of an eV too large, as its gap is mostly wider than G₀W₀'s and lacks spin–orbit coupling. A substrate or a dielectric would narrow the gap, and make donors and acceptors shallower. A carrier spreads over the cell if its mean weight on the outer half of the atoms is over 60% of that on all. A charge that is only such a carrier isn't counted, and a method that doesn't hold a charge has no value for its levels. A defect that is positive at mid-gap acts as a donor, and one that is negative as an acceptor, while a neutral one may still be a deep trap. There two charges are given where a level lies within 0.1 eV, and a neutral defect's spread carrier counts as given up. The screening length is 2π times the in-plane polarisability. One-electron levels are Kohn–Sham eigenvalues above that method's valence band, aligned by the far atoms with no charge correction. They're among the ten bands on either side of the last filled one, less those that spread over the cell. Without spin or spin–orbit coupling each holds two electrons. HSE06's solid reservoirs have r²SCAN+rVV10's cells, which are scaled to its own minimum unless they hold layers, chains or molecules. In a limit that is rich in one of the host's elements, the monolayer sets the other's, and no further compound is considered. A method in which the monolayer is unstable against its elements has no such limits. Heights count from the bent sheet, and nearest atoms are in Å from the defect's middle, with z along the normal. Moments are Hirshfeld's. A small v is a vacancy.", "notes": ["HSE06 suits metals poorly, so its formation energies that rest on metallic Pt are less sure, though the levels don't rest on that. In HSE06, r²SCAN+rVV10 and rev-vdW-DF2 that metal has a cohesion of about 4.9, 6.1 and 5.9 eV an atom.", "In HSE06 and r²SCAN+rVV10 neutral Pt_Se is metastable, since the same atoms are lower as another defect, which is described at the end. No barrier between them was calculated, and no other neutral value is of that form.", "In HSE06 the level to the charge +2 lies well inside the valence band, and isn't listed.", "In r²SCAN+rVV10 the level to the charge -2 lies well inside the conduction band, and isn't listed.", "In the screened hybrid the charge +1 isn't listed as stable, since it's the lowest only at Fermi levels where the perfect sheet itself traps carriers, or within 0.05 eV of those.", "In HSE06 the charge -1 is stable over less than 0.15 eV, which is within the method's error."], "host_values": {"lattice_constants_Å": {"HSE06": [3.776], "r²SCAN+rVV10": [3.751], "rev-vdW-DF2": [3.793]}, "bonds_in_HSE06_Å": {"Ga–Ga": [2.46], "Ga–Se": [2.47]}, "band_gap_eV": {"HSE06": 2.85, "screened hybrid": 3.74, "r²SCAN+rVV10": 2.59, "rev-vdW-DF2": 1.86, "r²SCAN+rVV10 with spin–orbit coupling": 2.57, "G₀W₀ from r²SCAN, on HSE06's structure": 3.68}, "valence_band_from_the_vacuum_eV": {"HSE06": -6.31, "screened hybrid": -6.79, "r²SCAN+rVV10": -6.08, "rev-vdW-DF2": -6.02, "r²SCAN+rVV10 with spin–orbit coupling": -6.06}, "static_screening_length_in_r²SCAN+rVV10_Å": 37.5, "carriers_trapped_by_the_perfect_sheet": {"about": "In the same cells and methods, the sheet with no defect was searched for a pair of holes or of electrons that traps itself, from joined atoms and broken bonds, and in HSE06 for a single carrier, from a few distortions. A positive depth means that they are lower trapped than in the band, and a negative one that the state is metastable. No barrier to trapping was calculated, and none of this was checked against a measurement.", "states": [{"carriers": "two electrons", "structure_in_HSE06": "One Ga lies 0.44 Å inwards and 0.91 Å sideways from a site of Ga, with 2 Ga at 2.42 and 2.65 Å and 2 Se at 2.49 Å. From it, that site's other neighbours are 1 Se at 3.48 Å. One Ga lies 0.45 Å inwards and 0.92 Å sideways from a site of Ga, with 2 Ga at 2.42 and 2.65 Å and 2 Se at 2.48 and 2.50 Å. From it, that site's other neighbours are 1 Se at 3.50 Å. Those two sites are 4.51 Å apart.", "transition": "(0/-2)", "below_the_conduction_band_eV": {"HSE06": -0.55, "screened hybrid": -0.11, "r²SCAN+rVV10": -0.57}}, {"carriers": "a hole", "structure_in_HSE06": "No bond is made or broken. The largest moment is 0.08 μB, on Se.", "transition": "(+1/0)", "above_the_valence_band_eV": {"HSE06": -0.27, "screened hybrid": 0.17}}, {"carriers": "two holes", "structure_in_HSE06": "Of the host's atoms, these have drawn apart: Ga–Ga from 2.46 to 4.26 Å.", "transition": "(+2/0)", "above_the_valence_band_eV": {"HSE06": -0.57, "screened hybrid": -0.21, "r²SCAN+rVV10": -0.91}}]}, "formation_energy_eV_per_formula_unit": {"HSE06": -1.42, "r²SCAN+rVV10": -1.26, "rev-vdW-DF2": -1.06}}, "formation_energy_when_neutral_eV": {"caution": "Some of these results are doubtful; see the notes after them.", "from fcc Pt and solid Se (P3_121)": {"HSE06": 1.81, "r²SCAN+rVV10": 2.08, "rev-vdW-DF2": 1.77}, "on the two limits": "They are lower bounds, since a guest's own compounds with the host's elements may form first, which can raise them by several eV.", "Ga-rich, with Pt from fcc Pt": {"HSE06": 0.39, "r²SCAN+rVV10": 0.82, "rev-vdW-DF2": 0.72}, "Se-rich, with Pt from fcc Pt": {"HSE06": 1.81, "r²SCAN+rVV10": 2.08, "rev-vdW-DF2": 1.77}, "notes_on_the_results": {"caution": ["At the charge 0 the same atoms were 0.7 eV lower as another defect, in HSE06, which isn't counted."]}}, "charge_with_the_Fermi_level_at_mid_gap": {"HSE06": "0", "screened hybrid": "0", "r²SCAN+rVV10": "0", "rev-vdW-DF2": "0"}, "charges_stable_within_the_gap": {"HSE06": [0, -1], "screened hybrid": [0, -1]}, "charge_transition_levels": [{"transition": "(+1/0)", "caution": "Some of these results are doubtful; see the notes after them.", "from_the_vacuum_eV": {"HSE06": -6.55, "screened hybrid": -6.59}, "above_the_valence_band_eV": {"HSE06": -0.24, "screened hybrid": 0.2}, "below_the_conduction_band_eV": {"HSE06": 3.09, "screened hybrid": 3.54}, "notes_on_the_results": {"caution": ["In HSE06 and the screened hybrid the perfect sheet's own level for trapped holes is deeper than this one or within 0.2 eV of it, so in this step the defect holds them little better, if at all. At the charge 0 the same atoms were 0.7 eV lower as another defect, in HSE06, which isn't counted."]}}, {"transition": "(0/-1)", "caution": "Some of these results are doubtful; see the notes after them.", "from_the_vacuum_eV": {"HSE06": -3.57, "screened hybrid": -3.64, "r²SCAN+rVV10": -3.54, "rev-vdW-DF2": -3.74, "r²SCAN+rVV10 with spin–orbit coupling": -3.61}, "above_the_valence_band_eV": {"HSE06": 2.74, "screened hybrid": 3.15, "r²SCAN+rVV10": 2.54, "rev-vdW-DF2": 2.28, "r²SCAN+rVV10 with spin–orbit coupling": 2.45}, "below_the_conduction_band_eV": {"HSE06": 0.11, "screened hybrid": 0.58, "r²SCAN+rVV10": 0.05, "rev-vdW-DF2": -0.41, "r²SCAN+rVV10 with spin–orbit coupling": 0.12}, "notes_on_the_results": {"caution": ["At the charge 0 the same atoms were 0.7 eV lower as another defect, in HSE06, which isn't counted."]}}], "agreement_of_the_methods": "HSE06, r²SCAN+rVV10 and rev-vdW-DF2 agree on the sign of the formation energy from the elements, and span 0.31 eV, or 15% of the largest. HSE06, screened hybrid, r²SCAN+rVV10 and rev-vdW-DF2 agree on its charge at mid-gap. From the vacuum, the 2 functionals' (+1/0) levels span 0.04 eV, or 1% of HSE06's gap. From the vacuum, the 4 functionals' (0/-1) levels span 0.20 eV, or 7% of HSE06's gap.", "states": [{"charge": 1, "method": "HSE06", "net_spin_μB": 1, "structure": "One Pt lies 0.05 Å sideways from a site of Se, with 3 Ga at 2.43 Å.", "largest_moments_μB": ["Se 0.08", "Se 0.08", "Pt 0.06", "Se 0.05"], "Bader_charges_e": ["Pt -0.69"], "one_electron_levels_in_the_gap_eV": {"HSE06": ["2.49 (×2): up, empty, 45% on Ga, 30% on Se, 24% on Pt", "0.20: down, empty, 58% on Se, 36% on Ga, 6% on Pt", "2.52 (×2): down, empty, 45% on Ga, 30% on Se, 24% on Pt"]}, "charge_correction_eV": 0.73, "nearest_atoms": ["Pt 0.00 0.00 2.37", "Ga -1.82 1.05 1.18", "Ga -0.02 -2.10 1.15", "Ga 1.80 1.07 1.14", "Se 3.69 0.01 2.34", "Se 1.82 -3.23 2.33", "Se 1.82 3.24 2.34", "Se -3.79 0.01 2.25", "Se -1.91 -3.24 2.29", "Se -1.91 3.25 2.30"]}, {"charge": 0, "method": "HSE06", "net_spin_μB": 0, "structure": "One Pt lies 0.08 Å outwards from a site of Se, with 3 Ga at 2.42 Å.", "Bader_charges_e": ["Pt -0.72"], "one_electron_levels_in_the_gap_eV": {"HSE06": ["0.01: filled, 59% on Se, 36% on Ga, 5% on Pt", "2.65 (×2): empty, 45% on Ga, 31% on Se, 24% on Pt"], "r²SCAN+rVV10 with spin–orbit coupling": ["0.01 (×2): filled", "2.08 (×2): empty", "2.37 (×2): empty", "2.55 (×2): empty"]}, "nearest_atoms": ["Pt 0.00 0.00 2.42", "Ga 0.00 -2.08 1.17", "Ga -1.80 1.04 1.17", "Ga 1.80 1.04 1.16", "Se 1.87 3.23 2.35", "Se -1.87 3.23 2.35", "Se 1.86 -3.23 2.35", "Se 3.73 0.00 2.35", "Se -1.86 -3.23 2.35", "Se -3.73 0.00 2.35"]}, {"charge": -1, "method": "HSE06", "net_spin_μB": 1, "structure": "One Pt lies 0.08 Å outwards and 0.05 Å sideways from a site of Se, with 3 Ga at 2.38 Å. Around a taken site of Se, Ga–Ga has closed from 3.78 to 3.32 Å.", "largest_moments_μB": ["Pt 0.33", "Ga 0.12", "Ga 0.06", "Ga 0.06"], "Bader_charges_e": ["Pt -0.83"], "one_electron_levels_in_the_gap_eV": {"HSE06": ["0.04: up, filled, 64% on Se, 35% on Ga", "0.07: up, filled, 64% on Se, 35% on Ga", "0.18: up, filled, 56% on Se, 35% on Ga, 9% on Pt", "2.09: up, filled, 44% on Ga, 30% on Se, 26% on Pt", "0.07 (×2): down, filled, 64% on Se, 36% on Ga", "0.22: down, filled, 54% on Se, 36% on Ga, 10% on Pt"], "r²SCAN+rVV10 with spin–orbit coupling": ["0.04 (×2): filled", "0.07 (×2): filled", "0.21 (×2): filled", "1.99: filled", "2.38: empty"]}, "charge_correction_eV": 0.72, "nearest_atoms": ["Pt 0.00 0.00 2.49", "Ga 0.20 -2.03 1.26", "Ga 1.86 0.84 1.26", "Ga -1.82 1.05 1.34", "Se 1.89 3.15 2.38", "Se -1.78 -3.21 2.38"]}], "the_same_neutral_atoms_as_another_defect": {"lower_by_eV": {"HSE06": 0.67, "r²SCAN+rVV10": 0.46}, "method": "HSE06", "net_spin_μB": 0, "structure": "One Pt lies 2.09 Å inwards from a site of Se, with 6 Ga at 2.37 (×3) and 2.53 (×3) Å. Of the host's atoms, these have drawn apart: Ga–Ga from 2.46 to 3.04 Å (×2) and Ga–Ga from 2.46 to 3.05 Å."}, "run_times": ["r²SCAN+rVV10 single point in our DFT code (48 atoms): 17 s on 4 vCPUs (AMD EPYC).", "r²SCAN+rVV10 rough relaxations of the search, up to eight in turn, in our DFT code, 16 runs (48 atoms): 46 to 1,360 s each on 4 vCPUs (AMD EPYC 9755).", "relaxations with a learned potential, and not DFT (48 atoms): 6 s on one shared H100.", "r²SCAN+rVV10 single point in our DFT code, 4 runs (144 atoms): 81 to 417 s each on 16 vCPUs (AMD EPYC, AMD EPYC 9755).", "r²SCAN+rVV10 relaxation in our DFT code, 8 runs (144 atoms): 281 to 1,481 s each on 16 vCPUs (AMD EPYC 9755).", "HSE06 single point in our DFT code (144 atoms): 14 s on one H200.", "HSE06 relaxation in our DFT code, 8 runs (144 atoms): 15 to 32 s each on one H100.", "r²SCAN+rVV10 search for a lower electronic state in our DFT code, in which at least one calculation stopped for want of memory, 2 runs (144 atoms): 728 to 772 s each on 16 vCPUs (AMD EPYC 9755).", "r²SCAN+rVV10 search for a lower electronic state in our DFT code, 2 runs (144 atoms): 22 to 23 s each on one H100.", "HSE06 search for a lower electronic state in our DFT code, 5 runs (144 atoms): 48 to 157 s each on one H100.", "screened hybrid single point in our DFT code (144 atoms): 58 s on one H200.", "screened hybrid single point with a search for a lower electronic state in our DFT code, 4 runs (144 atoms): 90 to 252 s each on one H100.", "rev-vdW-DF2 single point in our DFT code (144 atoms): 47 s on 16 vCPUs (AMD EPYC).", "rev-vdW-DF2 relaxation with a search for a lower electronic state in our DFT code, 4 runs (144 atoms): 185 to 842 s each on 16 vCPUs (AMD EPYC 9755).", "r²SCAN+rVV10 spin–orbit single point in our DFT code (144 atoms): 21 s on one H200.", "r²SCAN+rVV10 spin–orbit single point with a search for a lower electronic state in our DFT code, 2 runs (144 atoms): 44 to 68 s each on one H100.", "r²SCAN+rVV10 search for a lower electronic state in our DFT code (144 atoms): 1,217 s on 16 vCPUs (AMD EPYC 9755)."]}